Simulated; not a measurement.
{"formula": "DyFe4Al8", "space_group": "I4/mmm", "property": "optical response and colour of a metal", "method": {"name": "r²SCAN", "program": "our DFT code", "known_error": "In our tests on 21 metals, its reflectance near 633 nm missed the measured one by 4 percentage points in the median, but by 19 to 28 in copper, TiN and AuAl₂, and in an earlier test by 38 in VN."}, "notes": ["The spectrum is that of independent particles, without local fields or spin–orbit coupling. The free electrons' damping isn't calculated, but taken as 0.1 eV. The transitions between bands are smeared by 0.1 eV, and their lifetimes, which would smooth peaks and dips, are left out.", "A reflectance is a flat surface's at normal incidence, and the colour is that of its mirror reflection in daylight. They and ε are means over polarisations. The film is free-standing and has that mean ε, and the sunlight is AM1.5G. The sphere is far smaller than the wavelength, and a value for a range is a mean over photon energy.", "These are the figures of the magnetic order that is given, and can change much with that order. The plasma energy and colour can be far off if the moments are false. The 4f electrons of Dy are held in the core, so every transition from or to them is missing.", "The lowest plasmon is taken as the first energy at which ε₁ rises through zero with an ε₂ under 2, or under 5 if that zero is sharp. The strongest peak of energy loss can lie far higher. Over 8 eV ε₁ often grazes zero, so the plasmon can be many eV wide, and another zero could have counted. Its energy hasn't been tested against measurement.", "The remaining notes are on the crystal's structure and ground state.", "Dy is calculated as trivalent, with its 4f electrons held in the core, so their moment and levels are left out. Its PAW file is pslibrary's, regenerated with an added f projector that was set by agreement with VASP.", "r²SCAN can give a metal moments that are too large, or that the real one lacks, and can choose the wrong order."], "structure": {"cell": {"a": 8.713, "c": 4.992}, "sites": [["Dy", "2a", 0, 0, 0], ["Fe", "8f", 0.25, 0.25, 0.25], ["Al", "8i", 0.3415, 0, 0], ["Al", "8j", 0.278, 0.5, 0]], "relaxed_in": "r²SCAN", "starting_structure": "a calculated one from the Materials Project"}, "values": {"unscreened_plasma_energy_of_free_electrons_eV": 3.95, "least_unscreened_plasma_energy_over_polarisations_eV": 3.03, "polarisation_of_plasmon_and_onset": "across c", "lowest_plasmon_eV": 17.4, "interband_onset_eV": null, "reflectance_percent": {"450 nm": 47, "550 nm": 46, "633 nm": 52, "650 nm": 53}, "permittivity_at_633_nm": {"ε1": 0.03, "ε2": 18}, "interband_ε2": {"0.5 eV": 56, "0.75 eV": 37, "1 eV": 32, "1.25 eV": 28, "1.5 eV": 22, "2 eV": 17, "3 eV": 16, "5 eV": 12}, "colour_CIELAB": {"L*": 75, "a*": 4, "b*": 1, "C*": 4}, "sunlight_absorbed_by_an_opaque_piece_percent": 44, "daylight_through_a_10_nm_film_percent": 29, "width_of_hyperbolic_range_eV": 0.0, "absorption_of_a_small_sphere_in_water_um2_per_um3": {"400 to 700 nm": 15, "700 to 1350 nm": 5.6}, "mean_interband_ε2_from_800_to_2500_nm": 33}, "ground_state": {"method": "r²SCAN", "program": "our DFT code", "energy_above_hull_meV_per_atom": 0, "magnetic_order_without_4f_moments": "ferromagnetic"}, "notes_on_the_results": {"notes": ["The free electrons' plasma energy is 3.95 eV (4.3 across c and 3.0 along c). The plasmon is given for light polarised across c, where the crystal conducts best. That polarisation's ε₁ first rises through zero at 2.20 eV, but with an ε₂ of 15 that is too damped to count as a plasmon. The lowest zero that is sharp, or has little loss, is the plasmon at 17.40 eV.", "For light polarised across c, the ε₂ of the transitions between bands is already over 1 at 0.3 eV, the lowest energy that is looked at, so no onset is given. A clear window, in which it stays under 1 just above the plasmon, is looked for only where the plasmon lies under 5 eV.", "At 633 nm, by axis, ε is −1.8 + 17i across c and 3.6 + 19i along c. Depending on the polarisation, it reflects 53% across c and 50% along c, a contrast of 3 points.", "The absorption of a small sphere of it in water has no strong, clear peak between 0.5 and 5 eV, but rises to 43 μm² per μm³ by 5 eV. The sphere's plasmon needs ε₁ near −3.5 and a small ε₂.", "From 0.60 eV to 2.20 eV, ε₁ is negative for one polarisation and positive for another. But to count as hyperbolic it has to be larger in size than ε₂ in both, and no such range is 0.05 eV wide. Within that stretch it comes nearest at 0.92 eV, where ε is −17 + 36i across c and 12 + 31i along c."]}, "run_times": {"this_property": ["Our DFT code, r²SCAN single point with independent-particle optics (13 atoms, 500 k-points, 84 empty bands, spin-polarised): 18 min on 16 vCPUs (AMD EPYC)."]}}